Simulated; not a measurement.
{"formula": "CdIn4P4Se", "space_group": "R3m", "property": "point defect", "of": {"defect": "Se vacancy"}, "method": {"name": "DD-RSH-CAM supercell at one k-point, with the atoms held where r²SCAN+rVV10 left them after a search in PBEsol, and corrected for its size", "program": "VASP 6.6.1, with our DFT code for the band gap and the permittivities, and pydefect 0.10.1 for the correction", "known_error": "Seven anion vacancies' levels were 0.2 eV from measured ones on average."}, "notes": ["Charges from +2 to −2 were calculated, in a supercell of 70 atoms whose images lie 11.1 Å apart. There, at one mean-value k-point, away from Γ, VASP relaxed 13 defect structures with PBEsol, and then, with r²SCAN+rVV10, the best at each charge that the defect held. A relaxation stops, often at its first step in the second functional, once it is predicted to gain under 4 meV more in the first or 8 meV in the second, and that gain is counted. One that runs out of steps may have up to 50 meV left. The size correction (after Kumagai and Oba) uses a static permittivity of 12.1 to 12.2 by axis."], "caution": "Some of these results are doubtful; see the notes after them.", "structure": {"cell": {"a": 4.178, "c": 51.618}, "sites": [["Cd", "3a", 0, 0, 0], ["In", "3a", 0, 0, 0.1957], ["In", "3a", 0, 0, 0.3977], ["In", "3a", 0, 0, 0.5945], ["In", "3a", 0, 0, 0.7967], ["P", "3a", 0, 0, 0.0484], ["P", "3a", 0, 0, 0.2455], ["P", "3a", 0, 0, 0.4475], ["P", "3a", 0, 0, 0.8464], ["Se", "3a", 0, 0, 0.645]], "relaxed_in": "r²SCAN+rVV10", "starting_structure": "a calculated one, made by putting other elements into a structure from the Materials Project or the Crystallography Open Database and relaxing it with the learned potential PET-OMat"}, "values": {"host_band_gap_eV": 1.34, "stable_charges": [2, 0], "transition_levels": [{"charges": "+2/0", "above_valence_band_eV": 0.52, "below_conduction_band_eV": 0.82}]}, "ground_state": {"method": "r²SCAN+rVV10", "program": "our DFT code", "energy_above_hull_meV_per_atom": 11, "magnetic_order": "none"}, "notes_on_the_results": {"notes": ["VASP then ran DD-RSH-CAM on five of the defect's structures and on the perfect cell, with the atoms held. Those are the states that were stable in r²SCAN or might become so, and the hybrid hasn't tested any other charge. The valence-band top is the perfect cell's highest level, moved by r²SCAN's step from its k-point to the true top, and the gap of 1.3 eV is DD-RSH-CAM's by our DFT code. DD-RSH-CAM's share of exact exchange falls from 100% at short range to 11% at long range, which is the inverse of the crystal's electronic permittivity, and is half way between at 0.4 Å.", "As the Fermi level rises through the gap, the defect's charge goes from +2 to 0. (+2/0) lies 0.52 eV above the valence-band top and 0.82 eV below the conduction-band bottom. It takes more than one electron at once (negative U), and there the charge +1 lies 0.24 eV higher. No negative state was found to be stable in the gap (though the crossing (0/−1) lies only 0.24 eV inside the conduction band).", "Counting from the valence-band top, the study from r²SCAN+rVV10's energies, in HSE06's gap of 1.2 eV, has (+2/0) at 0.28 eV. That puts (+2/0) 0.97 eV below HSE06's conduction-band bottom.", "At a charge of +2, its nearest In (at first 2.61 Å away) moves about 0.45 Å outwards, and its 3 nearest Cd (at first 2.66 Å away) move about 0.45 Å outwards. At a charge of 0, its nearest In (at first 2.61 Å away) moves about 0.65 Å inwards, and its 3 nearest Cd (at first 2.66 Å away) move by up to 0.2 Å outwards and 0.6 Å inwards.", "Not every starting structure settled in the search for a distortion that traps an electron at a charge of +2, so a lower state at a charge of +1 may have been missed.", "The remaining notes are on the crystal's structure and ground state.", "At its size, the gap in r²SCAN+rVV10 is typically 20 to 40% too narrow, by our tests, and can be under half the real one."]}, "run_times": {"this_property": ["Our DFT code, r²SCAN DFPT permittivity and Born charges with their ground state (10 atoms, 121 k-points, 484-point k-mesh for the density and further k-points of its own for the field's response): 80 s on 16 vCPUs (AMD EPYC).", "Our DFT code, RPA@r²SCAN dielectric matrix at one q-point with its ground state (10 atoms, 4 k-points, 1,085 empty bands, 150 eV screening cutoff): 25 s on 16 vCPUs (AMD EPYC).", "Our DFT code, DD-RSH-CAM single point (10 atoms, 100 k-points): 2.7 min on 16 vCPUs (AMD EPYC).", "Our DFT code, DD-RSH-CAM's screened stand-in single point with band energies (10 atoms, 100 k-points, bands at 1 k-point): 94 s on 16 vCPUs (AMD EPYC).", "Our DFT code, r²SCAN single point, 2 runs (10 atoms): 10 s (49 k-points) and 15 s (196 k-points) on 4 vCPUs.", "Our DFT code, r²SCAN single point with band energies, 2 runs (10 atoms, 121 k-points): 14 s (bands at 3 k-points) and 24 s (bands at 72 k-points) on 4 vCPUs (AMD EPYC).", "Our DFT code, HSE06 single point with band energies (10 atoms, 100 k-points, bands at 1 k-point): 2.1 min on 16 vCPUs (AMD EPYC).", "Our DFT code, r²SCAN single point with band energies (10 atoms, 100 k-points, bands at 4 k-points): 13 s on 4 vCPUs (AMD EPYC).", "Our DFT code, r²SCAN DFPT Γ-point phonons, permittivity and Born charges with their ground state (10 atoms, 121 k-points, 484-point k-mesh for the density and further k-points of its own for the field's response): 2.1 min on 16 vCPUs (AMD EPYC).", "pydefect, finite-size charge corrections, 21 runs: 2 to 5 s each on 4 vCPUs, summing to 64 s.", "Its runs, timed or not, include those on the perfect crystal, and the semilocal search for the defect's structures."]}}